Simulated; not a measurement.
{"formula": "Ag5AlF8", "space_group": "I-4", "property": "band gap", "method": {"name": "HSE06, without phonons or spin–orbit coupling, but for the values that name the coupling", "program": "dft", "known_error": "In our tests on 80 compounds of Cu or Ag, HSE06 missed the measured gap by 0.35 eV on average, and was usually too narrow."}, "notes": ["HSE06's band edges were sought on its k-mesh, at points where the ground state's bands lie at or near their edges, and where its own levels pointed to a narrower gap. So a place that symmetry doesn't fix is usually taken from those bands, and is only rough.", "Coordinates of k are in the reciprocal axes of the conventional cell."], "caution": "The crystal's structure or ground state is in some doubt; see the notes after the results.", "structure": {"cell": {"a": 9.097, "c": 5.408}, "sites": [["Ag", "2a", 0, 0, 0], ["Ag", "8g", 0.1664, 0.2461, 0.7502], ["Al", "2c", 0, 0.5, 0.25], ["F", "8g", 0.0309, 0.6491, 0.4342], ["F", "8g", 0.0638, 0.7582, 0.9661]], "relaxed_in": "r²SCAN", "starting_structure": "a calculated one from the Alexandria database"}, "values": {"band_gap_eV": 2.25, "gap_type": "indirect", "valence_top_at": "near k = (0, 0, 0.67)", "conduction_bottom_at": "Γ", "least_direct_gap_eV": 2.36, "least_direct_gap_at": "Γ", "band_gap_with_spin_orbit_eV": 2.21}, "ground_state": {"method": "r²SCAN", "program": "dft", "energy_above_hull_meV_per_atom": 146, "band_gap_eV": 0.86, "magnetic_order": "none"}, "notes_on_the_results": {"notes": ["The gap with spin–orbit coupling is HSE06's, less the 0.04 eV that the coupling takes from the gap in r²SCAN on this structure.", "The remaining notes are on the crystal's structure and ground state.", "The crystal's relaxation moved far from the starting structure."]}, "run_times": {"this_property": ["HSE06 single point with band energies (14 atoms, 81 k-points, bands at 5 k-points): 38 s on 16 vCPUs (AMD EPYC).", "r²SCAN+SOC single point with band energies (14 atoms, 81 k-points, with a search for the band edges over many further k-points): 33 s on 16 vCPUs (AMD EPYC).", "Together these used 19 vCPU-minutes.", "Of these, the runs added for a study of the band edges with spin–orbit coupling (methods run: r²SCAN+SOC) used 8.8 vCPU-minutes.", "A calculation may also rest on runs that weren't added for it."]}}